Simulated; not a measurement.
{"formula": "TaNb2Mo3", "space_group": "P4/mmm", "property": "surface energy and work function", "of": {"face": "(0 0 1)", "terminations": ["Mo, with Ta at 1.61 Å beneath it as cut", "Nb, with Mo at 1.61 Å and Nb at 3.22 Å beneath it as cut"]}, "method": {"name": "r²SCAN on a slab", "program": "dft", "known_error": "In our r²SCAN tests, work functions were 0.2 eV too low on average and up to 0.7 (37 faces of 16 crystals), and five elements' mean surface energies within 21% of measurement; compounds' are untested."}, "notes": ["The surface stress is rough: in our test on one face of a metal, it went from 0.8 to 1.9 N/m with the mesh and the thickness.", "The cut breaks 38.6 Nb–Mo (2.78 Å), 9.7 Mo–Mo (3.22 Å) and 9.7 Ta–Nb (3.22 Å) bonds per nm², for the two new faces together.", "The slab's two sides differ, so its energy and stress are their means, and any pair of numbers is in the order of the terminations.", "The slab is bare and stoichiometric. A learned potential (PET-OMat) chose its cut and starting positions, from which r²SCAN relaxed it, with its middle held. A reconstruction may have been missed, and no other thickness was tried.", "The values leave out spin–orbit coupling."], "values": {"mean_surface_energy_J_per_m2": 3.41, "work_function_eV": [3.8, 3.79], "mean_tensile_surface_stress_averaged_over_directions_N_per_m": 1.8, "outer_atoms_move_out_from_slab_middle_A": [{"Mo": -0.14}, {"Nb": -0.13}]}, "structure": {"cell": {"a": 3.217, "c": 9.659}, "sites": [["Ta", "1a", 0, 0, 0], ["Nb", "2g", 0, 0, 0.3331], ["Mo", "1d", 0.5, 0.5, 0.5], ["Mo", "2h", 0.5, 0.5, 0.1669]], "relaxed_in": "r²SCAN", "starting_structure": "a calculated one from the Open Quantum Materials Database", "slab": {"atoms": 12, "thickness_A": 19.3, "surface_cell": {"a": 3.22, "b": 3.22, "gamma": 90.0}}}, "ground_state": {"method": "r²SCAN", "program": "dft", "energy_above_hull_meV_per_atom": 2, "magnetic_order": "none"}, "notes_on_the_results": {"notes": ["Another cut of this face gives 3.39 J/m², as the mean of its two sides."]}, "run_times": {"this_property": ["The learned potential PET-OMat, first guess at the structure, which DFT may not use (6 atoms): 8 s on 4 vCPUs (AMD EPYC).", "The learned potential PET-OMat, screening and relaxations of candidate slabs, 3 runs (at most 112 atoms): from 23 s (1 face) to 2.4 min (14 faces) on 16 vCPUs, summing to 4.4 min.", "r²SCAN relaxation in a fixed cell, 5 runs (cell with vacuum): from 18 s (12 atoms, 144 k-points, 4 steps) to 3.8 min (60 atoms, 24 k-points, 7 steps) on 16 vCPUs (Intel Xeon), summing to 8.0 min.", "r²SCAN single point, 6 runs: from 12 s (12 atoms, 1,071 k-points) to 2.5 min (60 atoms, 51 k-points, cell with vacuum) on 16 vCPUs, summing to 7.1 min.", "r²SCAN single point, 4 runs: from 24 s (6 atoms, 2,023 k-points) to 62 s (12 atoms, 289 k-points, cell with vacuum) on 4 vCPUs (Intel Xeon), summing to 3.0 min.", "Together these used 5.4 vCPU-hours.", "These runs were for 5 cuts of its faces together."]}}